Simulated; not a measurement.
{"formula": "Ce3ZnAlS7", "space_group": "P6_3", "property": "lattice thermal conductivity", "of": {"temperature_K": 600}, "method": {"name": "the phonons' Boltzmann equation with three-phonon, four-phonon and isotope scattering but none by spins, and wave-like tunnelling between branches, on forces from r²SCAN", "program": "The DFT code, phono3py 4.13 and FourPhonon 1.3, with our own scripts for the force constants", "known_error": "In our test of r²SCAN near 300 K on 7 crystals with such strongly damped phonons, it was typically a factor of 1.4 from the measured value, and mostly too low. None of those was a metal or a magnet, or held hydrogen."}, "notes": ["The crystal is taken as perfectly ordered, and any mixing of its elements on one kind of site, as in a solid solution, would usually lower the conductivity, and greatly if their masses differ widely.", "The conductivity is a mean over directions, for the perfect lattice as it is at 0 K, whether or not that survives to this temperature.", "The force constants were fitted to the forces in 58 randomly displaced supercells, with Born charges found by perturbation theory with PBEsol+U, on the crystal as relaxed in that, with a U of 4 eV on Ce.", "The forces are those of the ferromagnetic state that was calculated, at 0 K. Heat that the spins carry is left out, and so is their scattering of phonons. That scattering would lower the lattice's part, above all where the spins are disordered. In our test at 300 K, MnF₂, MnO and MnTe, and NiO and Fe₂O₃ with a U, came out at 0.7 to 1.4 times their measured conductivities, but Cr₂O₃ at 3.4 times.", "The strongest bonds set the cubic forces' share, which says little of a loosely held atom.", "The carriers' medians are weighted by the heat that each mode carries, and that of the free path needn't be the product of the other two. These medians follow whichever modes still carry the heat, so more scattering can raise them.", "Branches are counted from the lowest at each wavevector.", "The phonons' mesh has 225 wavevectors, and a listed mode's share of the heat is that of all its equivalent wavevectors together. The modes nearest Γ also stand for the longer waves that the mesh misses, so their shares, and those of the lowest frequencies, depend on the mesh.", "Tunnelling between branches is in the conductivity, and is left out of the shares of the heat and of the medians.", "An element's sites are numbered in the order in which the structure lists them.", "The heat capacity and the diffusivity too are the vibrations' alone.", "Wavevectors q are in the reciprocal axes of the conventional cell.", "The remaining notes are on the crystal's structure and ground state.", "r²SCAN leaves the 4f electron of trivalent Ce at the Fermi level, which can make an insulator a metal. A partly filled 4f shell has several states in r²SCAN, and a calculation can end in one that is up to 0.1 eV per atom above the lowest.", "r²SCAN can choose the wrong magnetic order, or give one to a crystal that really has none."], "caution": "Some of these results are doubtful; see the notes after them.", "structure": {"cell": {"a": 10.173, "c": 6.102}, "sites": [["Ce", "6c", 0.1392, 0.3757, 0], ["Zn", "2a", 0, 0, 0.0753], ["Al", "2b", "1/3", "2/3", 0.4187], ["S", "2b", "1/3", "2/3", 0.7839], ["S", "6c", 0.0957, 0.2506, 0.5396], ["S", "6c", 0.1018, 0.5816, 0.2702]], "relaxed_in": "r²SCAN", "starting_structure": "a calculated one from the Materials Project"}, "values": {"conductivity_W_per_m_K": 0.92, "conductivity_by_axis_W_per_m_K": {"a": 0.83, "b": 0.83, "c": 1.1}, "isotopically_pure_conductivity_W_per_m_K": 0.93, "conductivity_in_100_nm_grains_W_per_m_K": 0.79, "conductivity_by_axis_within_one_100_nm_grain_W_per_m_K": {"a": 0.72, "b": 0.72, "c": 0.95}, "frequency_below_which_heat_is_carried_in_100_nm_grains_cm-1": {"50%": 39, "90%": 109}, "percent_of_heat_by_the_lowest_three_branches_in_100_nm_grains": 67, "lattice_thermal_diffusivity_mm2_per_s": 0.52, "isochoric_heat_capacity_MJ_per_m3_K": 1.77, "heat_carriers": {"median_free_path_nm": 16, "median_speed_km_per_s": 2.3, "median_lifetime_ps": 5.4, "percent_of_heat_capacity_that_carries_half_the_heat": 0.4}, "frequency_below_which_heat_is_carried_cm-1": {"50%": 36, "90%": 97}, "percent_of_heat_by_frequency_cm-1": {"0 to 20": 6, "20 to 40": 52, "40 to 60": 19, "60 to 80": 10, "80 to 100": 4, "100 to 120": 3, "120 to 140": 1, "140 to 160": 1, "over 160": 5}, "percent_of_heat_by_branch": {"1": 24, "2": 28, "3": 20, "4": 3, "5": 2, "6": 2, "7 to 72": 20}, "modes_that_carry_the_most_heat": [{"branch": 2, "at": "q = (1/5, 0, 0)", "equivalent_wavevectors": 6, "frequency_cm-1": 22, "speed_km_per_s": 2.7, "lifetime_ps": 18, "percent_of_heat": 7.5}, {"branch": 3, "at": "q = (1/5, 0, 0)", "equivalent_wavevectors": 6, "frequency_cm-1": 36, "speed_km_per_s": 4.0, "lifetime_ps": 7.6, "percent_of_heat": 7.2}, {"branch": 2, "at": "q = (1/5, 0, 1/9)", "equivalent_wavevectors": 12, "frequency_cm-1": 27, "speed_km_per_s": 2.6, "lifetime_ps": 11, "percent_of_heat": 6.9}, {"branch": 3, "at": "q = (1/5, 0, 1/9)", "equivalent_wavevectors": 12, "frequency_cm-1": 44, "speed_km_per_s": 3.6, "lifetime_ps": 5.2, "percent_of_heat": 6.6}, {"branch": 1, "at": "q = (1/5, 0, 0)", "equivalent_wavevectors": 6, "frequency_cm-1": 20, "speed_km_per_s": 2.6, "lifetime_ps": 16, "percent_of_heat": 6.3}, {"branch": 1, "at": "q = (1/5, 0, 1/9)", "equivalent_wavevectors": 12, "frequency_cm-1": 21, "speed_km_per_s": 2.1, "lifetime_ps": 12, "percent_of_heat": 5.0}, {"branch": 3, "at": "q = (0, 0, 1/9)", "equivalent_wavevectors": 2, "frequency_cm-1": 24, "speed_km_per_s": 3.8, "lifetime_ps": 17, "percent_of_heat": 4.0}, {"branch": 2, "at": "q = (0, 0, 1/9)", "equivalent_wavevectors": 2, "frequency_cm-1": 16, "speed_km_per_s": 2.6, "lifetime_ps": 28, "percent_of_heat": 3.1}], "heat_capacity_weighted_anharmonic_linewidth_percent_of_frequency": 4.5, "cubic_forces_at_classical_thermal_displacements_percent_of_harmonic": 25, "four_phonon_percent_of_heat_carrying_phonons_scattering": 12, "tunnelling_percent_of_conductivity": 29}, "ground_state": {"method": "r²SCAN", "program": "dft", "energy_above_hull_meV_per_atom": 17, "magnetic_order": "ferromagnetic", "kind_of_order_is_decided_in_this_method": false}, "notes_on_the_results": {"notes": ["The conductivity would be 11% higher without four-phonon scattering, and unchanged in the relaxation-time approximation.", "Our own correction for the longest sound waves, which phono3py's mesh samples poorly, gives 14% of the conductivity.", "The grains' walls are taken to scatter every phonon. The conductivity in grains includes 0.26 W/(m K) of tunnelling, which was calculated again with the walls' scattering added to the modes' widths. The values by axis within one grain include tunnelling.", "Tunnelling isn't calculated again for the mean values without four-phonon scattering and with one isotope of each element, but is held at 0.26 W/(m K).", "By the fitted force constants, the lowest optical mode at Γ is 45 cm⁻¹, with 59% of its kinetic energy on Zn, 30% on Ce and 11% on S; and the lowest mode of the waves that double the cell, at M, is 39 cm⁻¹, with 58% of its kinetic energy on Zn, 24% on Ce and 18% on S (15% on S2). Under 40 cm⁻¹ the fit can be off by tens of cm⁻¹, and can hide a weak instability. A mode can be low because its atoms are heavy, so these shares needn't show which atom is held most loosely.", "At 600 K its phonons are strongly damped. Heat then also shifts their frequencies, which is left out, and can change the value by a third or more.", "The fitted force constants give no imaginary phonon.", "Its stability wasn't tested further by a spectrum from frozen waves.", "The remaining notes are on the crystal's structure and ground state.", "The crystal's relaxation moved far from the starting structure.", "The magnetic order is undecided, since the lowest states are too close to rank with confidence.", "Beside the open 4f shell of trivalent Ce, the gap in r²SCAN usually opens at the 4f levels, and one of this size was typically a third of HSE06's in our tests."]}, "run_times": {"this_property": ["Drawing of randomly displaced supercells: 2 s on 4 vCPUs (AMD EPYC).", "r²SCAN single point, 62 runs (spin-polarised): from 78 s (72 atoms, 3 k-points) to 22 min (120 atoms, 12 k-points) on 16 vCPUs, summing to 5.2 h.", "PBEsol+U single point, with its SCF unconverged (24 atoms, 36 k-points, spin-polarised): 7.1 min on 16 vCPUs (AMD EPYC).", "PBEsol+U single point, 2 runs (24 atoms, spin-polarised): 89 s (112 k-points) and 7.8 min (36 k-points) on 16 vCPUs (AMD EPYC).", "PBEsol+U single point, 3 runs (24 atoms, spin-polarised): from 35 s (16 k-points, light settings) to 89 s (36 k-points) on 4 vCPUs (AMD EPYC), summing to 2.8 min.", "PBEsol+U search for the lowest filling of the orbitals, 2 runs (24 atoms, 12 k-points, spin-polarised, light settings): 49 s to 7.8 min each on 4 vCPUs (AMD EPYC).", "PBEsol+U relaxation (24 atoms, 36 k-points, spin-polarised, 9 steps): 5.8 min on 16 vCPUs (AMD EPYC).", "PBEsol+U single point with band energies, 3 runs (24 atoms, 112 k-points, spin-polarised): from 1.7 min (bands at 37 k-points) to 2.0 min (bands at 27 k-points) on 16 vCPUs, summing to 5.3 min.", "PBEsol+U DFPT permittivity and Born charges with their ground state (24 atoms, 45 k-points, 288-point k-mesh for the field's response in a reduced basis, spin-polarised): 7.2 min on 32 vCPUs (Intel Xeon).", "phono3py and FourPhonon, phonon Boltzmann transport with three-phonon scattering and randomly sampled four-phonon processes, after a fit of force constants to given forces (24 atoms, 225 three-phonon q-points): 4.1 min on 16 vCPUs (AMD EPYC).", "Together these used 96 vCPU-hours."]}}